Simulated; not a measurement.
{"formula": "SrZnAsH", "space_group": "P4/nmm", "property": "electric field gradients and quadrupole couplings", "method": {"name": "r²SCAN", "program": "dft", "known_error": "In our tests on 74 crystals, 83 quadrupole couplings of various elements lay typically 10% from the measured ones, and within 25% four times in five, though small ones can be far off."}, "notes": ["The gradients are for atoms at rest. Vzz is the tensor's principal value of largest size. A coupling is the size of eQVzz/h, for the isotope's tabulated quadrupole moment Q (Stone, IAEA, INDC(NDS)-0833, 2021).", "Our tests had no ²H."], "values": {"sites": {"Sr": {"Vzz_1e21_V_per_m2": 2.47, "asymmetry": 0.0, "isotope": "87Sr", "quadrupole_coupling_size_MHz": 18.2, "highest_NQR_line_MHz": 3.04}, "Zn": {"Vzz_1e21_V_per_m2": -0.83, "asymmetry": 0.0, "isotope": "67Zn", "quadrupole_coupling_size_MHz": 2.45, "highest_NQR_line_MHz": 0.734}, "As": {"Vzz_1e21_V_per_m2": 0.43, "asymmetry": 0.0, "Vzz_axis": "along c", "isotope": "75As", "quadrupole_coupling_size_MHz": 3.21, "highest_NQR_line_MHz": 1.6}, "H": {"Vzz_1e21_V_per_m2": -0.019, "asymmetry": 0.0, "isotope": "2H", "quadrupole_coupling_size_MHz": 0.0013, "highest_NQR_line_MHz": 0.001}}}, "structure": {"origin_choice": 2, "cell": {"a": 4.105, "c": 8.965}, "sites": [["Sr", "2c", 0.25, 0.25, 0.3462], ["Zn", "2a", 0.75, 0.25, 0], ["As", "2c", 0.25, 0.25, 0.8287], ["H", "2b", 0.75, 0.25, 0.5]], "relaxed_in": "r²SCAN", "starting_structure": "a calculated one, made by putting other elements into a structure from the Materials Project or the Crystallography Open Database and relaxing it with the learned potential PET-OMat"}, "ground_state": {"method": "r²SCAN", "program": "dft", "energy_above_hull_meV_per_atom": 64, "magnetic_order": "none"}, "notes_on_the_results": {"notes": ["By Löwdin's projections, As's p orbital along the axis of Vzz holds 1.48 electrons, and the two across it 1.47 each on average. These counts move charge from anions to cations, so they compare only between sites with like neighbours, and to about 0.03 electron. In our tests an imbalance of under 0.2 electron followed the gradient poorly.", "The remaining notes are on the crystal's structure and ground state.", "The crystal lies 64 meV per atom above another structure of this formula, one from Alexandria in space group P3m1.", "At its size, the gap in r²SCAN is typically 20 to 40% too narrow, by our tests, and can be under half the real one."]}, "run_times": {"this_property": ["r²SCAN single point with electric field gradients (8 atoms, 294 k-points): 4 s on 4 vCPUs (AMD EPYC).", "r²SCAN single point (8 atoms, 294 k-points): 4 s on 4 vCPUs (AMD EPYC).", "Together these used 32 vCPU-seconds."]}}